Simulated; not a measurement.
{"title": "AlCl₂* → AlCl* + Cl*, at neighbouring atoms of two dimers in one row (Si–AlCl₂ and Si–Cl) on Si(001)-2×1", "sort": "decomposition of an adsorbed fragment", "process": "epitaxy on Si from the vapour, or its doping, pretreatment or contamination", "equation": "AlCl₂* → AlCl* + Cl*", "surface": "Si(001)-2×1: rows of dimers, eight to a cell. It is clean but for the reacting site. The site is neighbouring atoms of two dimers in one row (Si and Si), of which the first bears AlCl₂ and the second Cl. In the equation, * marks a group on the surface.", "series": [{"series": "decomposition of an adsorbed fragment, as the reaction changes (crystal: Si; face: (001)-2×1; cover of the other sites: none; site: neighbouring atoms of two dimers in one row; other atom's group: Cl)", "what_changes": "the reaction", "here": "AlCl₂* → AlCl* + Cl*, at neighbouring atoms of two dimers in one row (Si–AlCl₂ and Si–Cl)"}, {"series": "decomposition of an adsorbed fragment, as the site changes (reaction: AlCl₂* → AlCl* + Cl*; crystal: Si; face: (001)-2×1; cover of the other sites: none; other atom's group: Cl)", "what_changes": "the site", "here": "at neighbouring atoms of two dimers in one row (Si–AlCl₂ and Si–Cl)"}, {"series": "decomposition of an adsorbed fragment, as the crystal changes (reaction: AlCl₂* → AlCl* + Cl*; face: (001)-2×1; cover of the other sites: none; site: neighbouring atoms of two dimers in one row; other atom's group: Cl)", "what_changes": "the crystal", "here": "Si, at neighbouring atoms of two dimers in one row (Si–AlCl₂ and Si–Cl)"}], "method": {"slab": "The slab has 7 atomic layers, and was built at the bulk's r²SCAN+rVV10 lattice constants. Its lowest two layers are held, as is the underside's ending of H. The top's reconstruction and cover were chosen, and weren't tested against others. For this record DFT relaxed all but the 64 held atoms of the slab's 148 (AlSi₁₁₂H₃₂Cl₃), in a periodic cell of 15.37 by 15.37 Å at 90° (2.36 nm²) that is 25 Å high. Any DFT that went into making the slab beforehand, as for its lattice constants, was done in our DFT code, another plane-wave PAW code.", "dft": "Plane-wave PAW DFT in VASP 6.6.1, with a cutoff of 500 eV, the single k-point (0.25, 0.25), Gaussian smearing of 0.02 eV and a dipole correction. The PAW datasets are VASP's Al, Cl_h, H_GW and Si, whose projectors are applied in real space on slabs. Structures were converged on r²SCAN+rVV10's own forces, to 0.03 eV/Å unless a doubt says otherwise, by our optimiser, in which a learned potential only chooses the next point. Each energy is then a single point from a fresh start, with its total moment held at a whole number. Where a closed shell on a slab had orbitals that polarise easily, or a narrow gap, a start with opposed moments was tried too, and a triplet if that won, if the gap was narrow or, in r²SCAN+rVV10, if one atom had filled and empty levels close together. A molecule with a small gap was tried at other total moments. Other methods began from r²SCAN+rVV10's moments, and on a slab kept an open shell's total. The lowest state is given, and that search can miss a lower one. The values in HSE06-D3(BJ), rev-vdW-DF2 and RPBE are such single points on r²SCAN+rVV10's structures, and not those methods' own minima or saddles. RPBE has no dispersion term, so can put a state that dispersion binds, as it does a large adsorbed molecule, far too high. Short launches in RPBE start each run, seed its spins, and print the charges of r²SCAN+rVV10's orbitals, which they then hold still. Their energies and forces, of which VASP can warn, aren't used.", "search": "Paths were searched with the potential PET-MAD (PET-MAD-S 1.6, learned from r²SCAN without spin), with D3(BJ) added. From 13 choices of reacting atoms it relaxed 112 poses with the bonds half made, tried to climb from 16 of them to saddles, and drove the bonds from 10 other starts, and found 12 paths, repeats included. The choices were of these sorts: the group's Cl moves to a surface Si atom that is bonded to its site, and its Al atom bonds to a surface Si atom that is bonded to its site; the group's Cl moves to a surface Si atom that is bonded to its site, and its Al atom bonds to a surface Si atom that is two bonds from its site; the group's Cl moves to a surface Si atom that is bonded to its site, and its Al atom bonds to a surface Si atom that is three or more bonds from its site; the group's Cl moves to a surface Si atom that is two bonds from its site, and its Al atom bonds to a surface Si atom that is bonded to its site; the group's Cl moves to a surface Si atom that is two bonds from its site, and its Al atom bonds to a surface Si atom that is three or more bonds from its site; the group's Cl moves to a surface Si atom that is three or more bonds from its site, and its Al atom bonds to a surface Si atom that is bonded to its site; the group's Cl moves to a surface Si atom that is three or more bonds from its site, and its Al atom bonds to a surface Si atom that is two bonds from its site; the group's Cl moves to a surface Si atom that is three or more bonds from its site, and its Al atom bonds to a surface Si atom that is three or more bonds from its site. 3 of the lowest paths were then tried in DFT. The record gives one that runs downhill from the gas if there is one, and otherwise the lowest, preferring those without side reactions. Each saddle has a negative curvature in DFT, and was followed down on both sides. A lower path, or another reaction altogether, may exist.", "zero_point_terms": "They are harmonic, from the vibrations of 13 atoms at and around the reacting bonds, with all the others held. Each is for r²SCAN+rVV10's own states, and needn't suit a method whose value is between others. DFT's are from central differences of 0.03 Å, which soften the turning of an X–H, so that a free H₂'s or HF's reads up to about 200i cm⁻¹. "}, "known_errors": ["This sort of step missed our check against measurements. Against a barrier that we estimated from the measured lifetime of SiH₃ on Si(001) and an assumed prefactor, with zero-point terms added and the lowest of our mechanisms, r²SCAN+rVV10 was 0.34 eV too low (36% of its size). On the same structures the error was 0.34 eV (37%) in HSE06-D3(BJ), 0.53 eV (56%) in rev-vdW-DF2, 0.40 eV (43%) in RPBE. These checks, and any counts of repeated searches, are from calculations in our DFT code, another code. On our DFT code's structures for 81 cases, VASP's barriers and energies differed from that code's by a mean 0.016 eV in r²SCAN+rVV10 (1.4% of their mean size), by 0.009 eV or less in HSE06-D3(BJ) and RPBE (under 1%), and by 0.031 eV in rev-vdW-DF2 (3%). In the 38 quickest of 64 cases that were repeated whole, r²SCAN+rVV10's values differed by a median 0.013 eV (1%). But three of those searches ended with another path or site, and had values up to fourfold, or 1.5 eV, apart.", "In 94 random steps of this kind, a second search with two to four times the tries found a path more than 0.1 eV lower, or one with no barrier, in 6, where barriers averaged 1.0 eV. Six slower ones hadn't ended, and neither search can find a mechanism that wasn't among its routes.", "In our DFT code, a finer k-mesh moved barriers and reaction energies by under 0.01 eV on average (under 1%), and by 0.17 eV at most.", "Energies are electronic ones, extrapolated to no smearing, with no zero-point, thermal or entropy terms and no spin–orbit coupling. They hold for this slab and coverage, and the slab's size wasn't varied for this case."], "doubts": ["Some of these results are doubtful; see the notes after them."], "reacting_bonds": {"site_and_mechanism": "the group's Cl moves to a surface Si atom that is three or more bonds from its site", "bonds_to_form": ["Cl148–Si16"], "bonds_to_break": ["Al146–Cl148"]}, "outcome": "One saddle was found on the path. The path's largest rise is from the surface before the step to the path's start.", "values": [{"quantity": "barrier", "definition": "The energy of the saddle less that of the surface before the step. The path itself starts 0.40 eV above the latter, and no barrier between those two was calculated.", "eV": {"r²SCAN+rVV10": 0.12, "HSE06-D3(BJ)": 0.17, "rev-vdW-DF2": 0.21, "RPBE": 0.14}, "agreement": "The slab's 3 methods with dispersion span 0.09 eV, or 75% of r²SCAN+rVV10's value.", "zero_point_term_to_add_eV": {"r²SCAN+rVV10": 0.02}}, {"quantity": "reverse barrier", "definition": "The energy of the saddle less that of the path's end.", "eV": {"r²SCAN+rVV10": 0.08, "HSE06-D3(BJ)": 0.1, "rev-vdW-DF2": 0.06, "RPBE": 0.15}, "agreement": "The slab's 3 methods with dispersion span 0.04 eV.", "zero_point_term_to_add_eV": {"r²SCAN+rVV10": 0.0}}, {"quantity": "largest rise", "definition": "Each method's own largest rise from one state to a later one, between the reactants and the products, among the states that it calculated. In r²SCAN+rVV10 it's from the surface before the step to the path's start.", "eV": {"r²SCAN+rVV10": 0.4, "HSE06-D3(BJ)": 0.52, "rev-vdW-DF2": 0.46, "RPBE": 0.37}, "agreement": "The slab's 3 methods with dispersion span 0.12 eV, or 30% of r²SCAN+rVV10's value.", "zero_point_term_to_add_eV": {"r²SCAN+rVV10": 0.01}}, {"quantity": "reaction energy", "definition": "The energy of the path's end less that of the surface before the step. It's negative where the step releases energy. The product is the minimum in which this path ends, and may not be the lowest.", "eV": {"r²SCAN+rVV10": 0.04, "HSE06-D3(BJ)": 0.08, "rev-vdW-DF2": 0.15, "RPBE": -0.02}, "agreement": "The slab's 3 methods with dispersion agree on the sign, and span 0.11 eV.", "zero_point_term_to_add_eV": {"r²SCAN+rVV10": 0.02}}, {"quantity": "reaction energy to the lowest product found", "definition": "The same equation's energy, to the lowest product of a separate search over sites and conformers, which a learned potential proposed and DFT relaxed. No path to that product was calculated. This case's series take this value. Its route or site, before it relaxed: the group's Cl moves to a surface Si atom that is bonded to its site, and its Al atom bonds to a surface Si atom that is two bonds from its site. In it Si7 is bonded to Si8, Si23, Si19 and Al146; Si12 is bonded to Cl148, Si24, Si28 and Si11; Al146 is bonded to Cl147, Si11, Si7 and Si23; Cl148 is bonded to Si12. It has unpaired, opposed spins, unlike the path's end.", "eV": {"r²SCAN+rVV10": -0.39, "HSE06-D3(BJ)": -0.36, "rev-vdW-DF2": -0.09, "RPBE": -0.15}, "agreement": "The slab's 3 methods with dispersion agree on the sign, and span 0.30 eV, or 77% of r²SCAN+rVV10's value. RPBE, without dispersion, has the same sign as r²SCAN+rVV10."}], "rate_constants": {"about": "log₁₀ of rates in s⁻¹ over one saddle at one site, by harmonic transition-state theory. Each takes its method's energies, and r²SCAN+rVV10's quantum vibrations of the atoms that the zero-point terms cover, with those under 50 cm⁻¹ raised to that. The spread is that of the methods with dispersion. It isn't the whole error, since tunnelling, other paths, anharmonic motion and the other atoms' entropy are left out. None is given where a barrier is too low for the theory, or from a molecule that the method binds by under 3kT. They haven't been checked against measurements, and aren't rates of growth or etching.", "tables": [{"of": "From the surface before the step over the saddle. Another stretch of the step rises by more than this barrier, so the whole step can be slower.", "rates": [{"celsius": 400, "log10_per_second": {"r²SCAN+rVV10": 11.1, "HSE06-D3(BJ)": 10.7, "rev-vdW-DF2": 10.4, "RPBE": 10.9}, "spread_in_decades": 0.7}, {"celsius": 600, "log10_per_second": {"r²SCAN+rVV10": 11.3, "HSE06-D3(BJ)": 11.0, "rev-vdW-DF2": 10.8, "RPBE": 11.2}, "spread_in_decades": 0.5}, {"celsius": 800, "log10_per_second": {"r²SCAN+rVV10": 11.4, "HSE06-D3(BJ)": 11.2, "rev-vdW-DF2": 11.0, "RPBE": 11.3}, "spread_in_decades": 0.4}, {"celsius": 1000, "log10_per_second": {"r²SCAN+rVV10": 11.5, "HSE06-D3(BJ)": 11.3, "rev-vdW-DF2": 11.2, "RPBE": 11.4}, "spread_in_decades": 0.3}]}, {"of": "Backwards from the path's end over the saddle.", "rates": [{"celsius": 400, "log10_per_second": {"r²SCAN+rVV10": 11.4, "HSE06-D3(BJ)": 11.3, "rev-vdW-DF2": 11.5, "RPBE": 10.8}, "spread_in_decades": 0.2}, {"celsius": 600, "log10_per_second": {"r²SCAN+rVV10": 11.5, "HSE06-D3(BJ)": 11.4, "rev-vdW-DF2": 11.6, "RPBE": 11.1}, "spread_in_decades": 0.2}, {"celsius": 800, "log10_per_second": {"r²SCAN+rVV10": 11.6, "HSE06-D3(BJ)": 11.5, "rev-vdW-DF2": 11.7, "RPBE": 11.3}, "spread_in_decades": 0.2}, {"celsius": 1000, "log10_per_second": {"r²SCAN+rVV10": 11.7, "HSE06-D3(BJ)": 11.6, "rev-vdW-DF2": 11.8, "RPBE": 11.4}, "spread_in_decades": 0.2}]}]}, "notes": ["Where two minima follow each other on the path, the saddle between them wasn't located. They can differ in conformation or in bonding.", "HSE06-D3(BJ)'s exact exchange is on VASP's coarser grid (PRECFOCK = Fast). "], "states": {"about": "All of these are r²SCAN+rVV10's, unless a key names another method. An atom's number is its place in the cell, and a bonded neighbour is any atom within about 1.3 times the sum of the covalent radii, which at a saddle can be a mere contact. Energies count from the surface before the step, with any arriving gas far away. An imaginary wavenumber is from DFT's curvature along a direction that the optimiser's model gave, so its size is roughly a lower limit. A slab's gap and edges are those of the whole thin slab at its k-points, surface states and underside included, so they aren't the material's own. Those points omit Γ, so they can overstate even the slab's gap, and serve only to compare states. The dipole is the whole cell's, and is positive where its positive end is on top. Bader's charges are left out where their basins were doubtful, and on a slab with covalent bonds between like atoms, where their signs can mislead. Hirshfeld's are on another scale, and are usually several times smaller. ", "in_order": [{"state": "the surface before the step", "is": "a minimum", "energy_eV": 0.0, "lengths_Å": {"Cl148–Si16": 5.51, "Al146–Cl148": 2.09}, "bonded_neighbours_Å": {"Si8": "Si7 2.33, Si24 2.38, Si20 2.38", "Si16": "Si28 2.38, Si32 2.39, Si15 2.42", "Al146": "Cl148 2.09, Cl147 2.13, Cl145 2.38, Si11 2.45", "Cl148": "Al146 2.09"}, "hirshfeld_charges_e": {"Si8": -0.07, "Si16": -0.08, "Al146": 0.3, "Cl148": -0.21}, "gap_eV": {"r²SCAN+rVV10": 0.57, "HSE06-D3(BJ)": 0.91}, "band_edges_from_the_vacuum_eV": {"r²SCAN+rVV10": {"highest_filled": -5.6, "lowest_empty": -5.03}, "HSE06-D3(BJ)": {"highest_filled": -5.75, "lowest_empty": -4.83}}, "dipole_e_Å": -0.69}, {"state": "the path's start", "is": "a minimum", "energy_eV": 0.4, "lengths_Å": {"Cl148–Si16": 3.33, "Al146–Cl148": 2.14}, "bonded_neighbours_Å": {"Si8": "Si7 2.32, Si20 2.37, Si24 2.38", "Si16": "Si28 2.31, Si32 2.33, Si15 2.41", "Al146": "Cl147 2.10, Cl148 2.14, Si12 2.43, Si11 2.50", "Cl148": "Al146 2.14"}, "hirshfeld_charges_e": {"Si8": -0.06, "Si16": 0.12, "Al146": 0.27, "Cl148": -0.17}, "gap_eV": {"r²SCAN+rVV10": 0.56, "HSE06-D3(BJ)": 0.88}, "dipole_e_Å": -0.79, "other_bonds_since_the_reactants": "Si12–Al146 formed, and Cl145–Al146 parted"}, {"state": "intermediate 1", "is": "a minimum", "energy_eV": 0.11, "lengths_Å": {"Cl148–Si16": 2.21, "Al146–Cl148": 2.54}, "other_bonds_since_the_reactants": "Si12–Al146 formed, and Cl145–Al146 parted"}, {"state": "the saddle", "is": "a saddle", "energy_eV": 0.12, "lengths_Å": {"Cl148–Si16": 2.14, "Al146–Cl148": 2.9}, "angles_deg": {"Al146–Cl148–Si16": 99}, "bonded_neighbours_Å": {"Si8": "Si7 2.32, Si20 2.37, Si24 2.38", "Si16": "Cl148 2.14, Si28 2.35, Si32 2.37, Si15 2.40", "Al146": "Cl147 2.08, Si12 2.39, Si11 2.47", "Cl148": "Si16 2.14"}, "hirshfeld_charges_e": {"Si8": -0.08, "Si16": 0.1, "Al146": 0.3, "Cl148": -0.06}, "gap_eV": {"r²SCAN+rVV10": 0.65, "HSE06-D3(BJ)": 1.02}, "dipole_e_Å": -0.47, "other_bonds_since_the_reactants": "Si12–Al146 formed, and Cl145–Al146 parted"}, {"state": "the path's end", "is": "a minimum", "energy_eV": 0.04, "lengths_Å": {"Cl148–Si16": 2.08, "Al146–Cl148": 4.06}, "bonded_neighbours_Å": {"Si8": "Si7 2.32, Si20 2.37, Si24 2.38", "Si16": "Cl148 2.08, Si32 2.35, Si28 2.35, Si15 2.41", "Al146": "Cl147 2.08, Si12 2.40, Si11 2.41", "Cl148": "Si16 2.08"}, "hirshfeld_charges_e": {"Si8": -0.09, "Si16": 0.09, "Al146": 0.33, "Cl148": -0.11}, "gap_eV": {"r²SCAN+rVV10": 0.66, "HSE06-D3(BJ)": 1.03}, "dipole_e_Å": -0.46, "other_bonds_since_the_reactants": "Si12–Al146 formed, and Cl145–Al146 parted"}]}, "structures": {"about": "Positions in Å of the reacting groups and the atoms that hold them, with the vacuum along +z. The slab is periodic in its plane, so two bonded atoms may be printed a cell apart. The minima and saddles are r²SCAN+rVV10's.", "the path's start": "Si7 8.71 3.84 14.56; Si8 10.93 3.84 15.23; Si11 8.39 7.74 15.11; Si12 10.90 7.61 14.95; Si15 8.20 11.56 14.90; Si16 10.60 11.45 14.68; Si20 11.43 2.02 13.80; Si24 11.41 5.67 13.77; Si28 11.48 9.52 13.76; Si32 11.46 13.42 13.77; Al146 9.86 7.99 17.12; Cl147 9.79 6.57 18.65; Cl148 10.32 10.01 17.66", "the saddle": "Si7 8.71 3.84 14.56; Si8 10.93 3.85 15.23; Si11 8.46 7.80 15.05; Si12 10.93 7.69 14.90; Si15 8.28 11.54 14.87; Si16 10.68 11.42 14.90; Si20 11.43 2.02 13.82; Si24 11.43 5.68 13.80; Si28 11.42 9.59 13.65; Si32 11.45 13.39 13.84; Al146 9.92 8.26 16.99; Cl147 9.91 8.18 19.07; Cl148 11.07 10.92 16.94", "the path's end": "Si7 8.70 3.81 14.54; Si8 10.92 3.87 15.24; Si11 8.39 7.71 14.97; Si12 10.88 7.69 14.94; Si15 8.38 11.54 14.94; Si16 10.79 11.52 14.94; Si20 11.43 2.03 13.83; Si24 11.42 5.70 13.80; Si28 11.44 9.62 13.72; Si32 11.44 13.44 13.75; Al146 9.68 7.82 17.01; Cl147 9.66 7.98 19.08; Cl148 11.49 11.45 16.90"}, "notes_on_the_results": {"doubts": ["As relaxed, the path's start differs from the surface as it was built and described: it has gained 1 Si–Al bond.", "As relaxed, the surface differs from the surface as it was built and described: it has gained 1 Cl–Al bond.", "The path's start lies 0.40 eV above the surface before the step. No path up to it was converged, so a higher saddle may lie there."]}, "run_times": ["relaxations with the learned potential PET-MAD and D3(BJ) (148 atoms): 108 s on 8 vCPUs (Intel Xeon).", "r²SCAN+rVV10 relaxation in VASP, with the learned potential PET-MAD choosing the steps, 13 runs (148 to 150 atoms): 659 to 4,027 s each on 32 vCPUs (AMD EPYC, Intel Xeon).", "r²SCAN+rVV10 single point in VASP, after a rough start in RPBE, 18 runs (148 atoms): 1,029 to 8,049 s each on 32 vCPUs (AMD EPYC, Intel Xeon).", "search for the step's paths with the learned potential PET-MAD and D3(BJ) (148 atoms): 3,634 s on 16 vCPUs (AMD EPYC).", "r²SCAN+rVV10 search for saddles and their ends in VASP, with the learned potential PET-MAD choosing the steps (148 atoms): 21,757 s on 32 vCPUs (Intel Xeon).", "rev-vdW-DF2 single point in VASP, after a rough start in RPBE, 7 runs (148 atoms): 263 to 1,116 s each on 16 vCPUs (AMD EPYC, Intel Xeon).", "RPBE single point in VASP, after a rough start in RPBE, 7 runs (148 atoms): 306 to 725 s each on 16 vCPUs (AMD EPYC, Intel Xeon).", "HSE06-D3(BJ) single point in VASP, after a rough start in RPBE, 7 runs (148 atoms): 1,608 to 3,270 s each on 32 vCPUs (AMD EPYC, Intel Xeon).", "r²SCAN+rVV10 force constants by finite differences in VASP, 6 runs (148 atoms): 7,585 to 20,314 s each on 32 vCPUs (AMD EPYC, Intel Xeon).", "search for the lowest product with the learned potential PET-MAD and D3(BJ) (148 atoms): 664 s on 16 vCPUs (AMD EPYC)."]}